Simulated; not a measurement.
{"formula": "Sn2P2S6", "space_group": "P2_1/c", "property": "vacancy", "of": {"defect": "Sn vacancy", "charge": 0}, "method": {"name": "r²SCAN supercell, relaxed in a fixed cell", "program": "dft", "known_error": "In 25 pure metals the vacancy's energy was 0.3 eV from the measured one on average and up to 1.1 eV off, and five vacancies other than O's in compounds with a gap were 0.2 to 1.1 eV too low; no alloy or metallic compound was checked, and of magnetic compounds only two oxides, whose O vacancies were 0.3 and 0.9 eV too high."}, "notes": ["Only the neutral defect was calculated, though in a crystal with a gap a charged one may cost less.", "The values leave out spin–orbit coupling.", "The remaining notes are on the crystal's structure and ground state.", "A real form can lie above another if it is made at high pressure or temperature. DFT can also misrank two forms, as r²SCAN puts rutile above anatase, and hcp Co above bcc.", "The gap in r²SCAN is typically 20 to 30% too narrow, by our tests."], "caution": "The crystal's structure or ground state is in some doubt; see the notes after the results.", "values": {"formation_energy_with_its_atom_put_in_its_element_eV": null, "element_as": null, "change_of_net_moment_muB": null}, "structure": {"cell": {"a": 6.575, "b": 7.657, "c": 11.508, "beta": 123.83}, "sites": [["Sn", "4e", 0.2397, 0.1491, 0.2832], ["P", "4e", 0.1243, 0.605, 0.0711], ["S", "4e", 0.097, 0.2024, 0.94], ["S", "4e", 0.2986, 0.6871, 0.9792], ["S", "4e", 0.3538, 0.0008, 0.7625]], "relaxed_in": "r²SCAN", "starting_structure": "a calculated one from the Materials Project"}, "ground_state": {"method": "r²SCAN", "program": "dft", "energy_above_hull_meV_per_atom": 7, "magnetic_order": "none"}, "notes_on_the_results": {"notes": ["Its energy isn't settled. Of the 40 atoms over 5.0 Å away, it moves 7 by more than the 0.5 Å that is allowed. The largest such move is Sn's 0.86 Å, so the supercell may be too small for it, or the crystal unstable. The crystal itself has a lower form, into which the defect lets it relax. With the atom put back, the supercell of 60 atoms relaxes to 5 meV per atom under the crystal, or 0.32 eV in all. There Sn has moved furthest, by 0.72 Å, and to within 0.1 Å the space group is Pc. In a supercell of 60 atoms that repeats every 10.1 Å, the calculation gave 2.32 eV for the vacancy, against grey Sn (space group Fd-3m). The vacancy is set against the supercell relaxed without it, which lies 0.32 eV under the undistorted crystal. A lone vacancy's energy in this crystal may be very different, so nothing here counts as a value. A learned potential (PET-OMat) gave DFT its first guess. Four further starting structures for DFT had a new bond between two of the vacancy's anions. Those gave no clearly lower form.", "The remaining notes are on the crystal's structure and ground state.", "The crystal lies 7 meV per atom above another structure of this formula, a measured one (COD 7222638) in space group Pc."]}, "run_times": {"this_property": ["The learned potential PET-OMat, relaxations of a supercell with a vacancy (59 atoms, 1 defect position): 1.7 min on 16 vCPUs (AMD EPYC).", "r²SCAN relaxation in a fixed cell, 8 runs (4 k-points): from 13 s (60 atoms, 8 steps) to 97 s (59 atoms, 17 steps) on 16 vCPUs, summing to 7.2 min.", "r²SCAN single point, 19 runs: from 10 s (59 atoms, 4 k-points, spin-polarised) to 46 s (59 atoms, 18 k-points) on 16 vCPUs, summing to 8.1 min.", "r²SCAN single point, 2 runs (20 atoms): 12 s (12 k-points) and 43 s (54 k-points) on 4 vCPUs (Intel Xeon).", "Together these used 4.6 vCPU-hours.", "Its runs, timed or not, include those on the perfect crystal, but not any shared ones behind its element's energy."]}}